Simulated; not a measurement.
{"formula": "Mg(VO)4(PO4)4", "space_group": "P1", "property": "Bader charges", "method": {"name": "r²SCAN+U (U = 1 eV on V), with Bader's analysis of the density", "program": "our DFT code", "known_error": "In our tests on over 100 crystals, our DFT code's and VASP's mean charges of an element differed by 0.01 e in the median, and by about 0.3 e at most, in perchlorates, where our DFT code's match a calculation with all the electrons."}, "notes": ["Sites are numbered by element in the order of the structure's list, and are given only where an element's atoms differ by 0.05 e or more.", "A Bader charge is not an oxidation state: in a salt it's usually smaller, and in an alloy it also counts how the atoms share the space.", "Our own script averages the atoms' charges, and gives any maximum of the density on a bond between two like atoms of a non-metal or metalloid to those atoms.", "The remaining notes are on the crystal's structure and ground state.", "r²SCAN+U can choose the wrong magnetic order, or give one to a crystal that really has none.", "A U can give moments to a compound with one d electron that really has none, as it does the metal SrVO₃, and VO₂, whose ions really pair."], "caution": "The crystal's structure or ground state is in some doubt; see the notes after the results.", "structure": {"cell": {"a": 5.125, "b": 7.371, "c": 10.141, "alpha": 69.65, "beta": 88.53, "gamma": 69.73}, "sites": [["Mg", "1a", -0.0025, -0.0034, -0.0019], ["V", "1a", 0.3752, 0.2984, 0.9698], ["V", "1a", 0.378, 0.7869, 0.7199], ["V", "1a", 0.4852, 0.8059, 0.2448], ["V", "1a", 0.9652, 0.3022, 0.455], ["P", "1a", 0.1045, 0.5844, 0.1628], ["P", "1a", 0.7263, 0.0864, 0.7391], ["P", "1a", 0.8084, 0.0904, 0.2551], ["P", "1a", 0.9942, 0.5615, 0.6639], ["O", "1a", 0.0331, 0.9398, 0.8], ["O", "1a", 0.0683, 0.4264, 0.5758], ["O", "1a", 0.0644, 0.4346, 0.8206], ["O", "1a", 0.1033, 0.9324, 0.2837], ["O", "1a", 0.1388, 0.4541, 0.0715], ["O", "1a", 0.1511, 0.4435, 0.3191], ["O", "1a", 0.1486, 0.7189, 0.6234], ["O", "1a", 0.2084, 0.0813, 0.5246], ["O", "1a", 0.3093, 0.7024, 0.1235], ["O", "1a", 0.3171, 0.0789, 0.0359], ["O", "1a", 0.4572, 0.5903, 0.8633], ["O", "1a", 0.5356, 0.9603, 0.7608], ["O", "1a", 0.5913, 0.9938, 0.3107], ["O", "1a", 0.6215, 0.5932, 0.3777], ["O", "1a", 0.6558, 0.2055, 0.842], ["O", "1a", 0.6782, 0.6971, 0.6289], ["O", "1a", 0.7042, 0.2276, 0.5866], ["O", "1a", 0.736, 0.1995, 0.0906], ["O", "1a", 0.7898, 0.2565, 0.3188], ["O", "1a", 0.8159, 0.7644, 0.1255]], "relaxed_in": "r²SCAN+U (U = 1 eV on V)", "starting_structure": "a calculated one from the Materials Project"}, "values": {"mean_charges_e": {"Mg": 1.78, "V": 2.33, "P": 3.89, "O": -1.33}, "charges_of_unlike_sites_e": {"V1": 2.26, "V2": 2.41, "V3": 2.2, "V4": 2.43, "O1": -1.52, "O2": -1.43, "O3": -1.47, "O4": -1.49, "O5": -1.45, "O6": -1.39, "O7": -1.35, "O8": -0.76, "O9": -1.52, "O10": -1.05, "O11": -0.76, "O12": -1.42, "O13": -1.46, "O14": -0.87, "O15": -1.53, "O16": -1.34, "O17": -1.43, "O18": -1.51, "O19": -1.37, "O20": -1.53}, "mean_basin_volumes_Å3": {"Mg": 5.0, "V": 6.8, "P": 2.8, "O": 14.6}}, "ground_state": {"method": "r²SCAN+U", "program": "our DFT code", "energy_above_hull_meV_per_atom": 40, "magnetic_order": "ferromagnetic", "kind_of_order_is_decided_in_this_method": false}, "notes_on_the_results": {"notes": ["The remaining notes are on the crystal's structure and ground state.", "The magnetic order is undecided, since the lowest states are too close to rank with confidence."]}, "run_times": {"this_property": ["Our DFT code, r²SCAN+U single point with Bader charges (29 atoms, 120 k-points, spin-polarised): 1.8 min on 16 vCPUs (AMD EPYC)."]}}